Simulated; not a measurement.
{"formula": "SbPF6", "space_group": "Pm", "property": "Mössbauer parameters", "of": {"nucleus": "121Sb"}, "method": {"name": "r²SCAN+rVV10", "program": "dft", "known_error": "In our tests its isomer shifts missed 16 measured ones by 0.5 mm/s on average, and its quadrupole couplings missed 83 measured ones of various elements, three of them Sb's, by 10% in the median."}, "notes": ["The parameters are for atoms at rest. Velocities are for the γ ray of 37.13 keV. The coupling is eQVzz, for the ground level's tabulated quadrupole moment Q of −543 mb (Stone, IAEA, INDC(NDS)-0833, 2021).", "The isomer shift is against InSb, from the density at the nucleus by a straight line that is fitted to the measured shifts of 16 sites. In our tests that line put InSb itself at +0.47 mm/s, and not at zero. How well it ranks similar crystals hasn't been tested.", "Spin–orbit coupling is left out, which can move the gradients at and beside Sb. In our tests it moved some heavy elements' by next to nothing, and Bi's in Bi₂Se₃ by over half.", "The remaining notes are on the crystal's structure and ground state.", "The gap of a halide in r²SCAN+rVV10 is typically 25 to 35% too narrow, by our tests."], "caution": "The crystal's structure or ground state is in some doubt; see the notes after the results.", "values": {"sites": {"Sb": {"isomer_shift_mm_per_s": -5.91, "quadrupole_coupling_mm_per_s": 18.2, "Vzz_1e21_V_per_m2": -41.5, "asymmetry": 0.34, "Vzz_axis": "at 44° to its shortest bond (to F)"}}}, "structure": {"cell": {"a": 4.428, "b": 7.92, "c": 4.208, "beta": 118.69}, "sites": [["Sb", "1a", 0, 0, 0], ["P", "1b", 0.4557, 0.5, 0.4587], ["F", "1a", 0.8952, 0, 0.4393], ["F", "1b", 0.794, 0.5, 0.4208], ["F", "2c", 0.2662, 0.3523, 0.1765], ["F", "2c", 0.6457, 0.1684, 0.8151]], "relaxed_in": "r²SCAN+rVV10", "starting_structure": "a calculated one from the Open Quantum Materials Database"}, "ground_state": {"method": "r²SCAN+rVV10", "program": "dft", "energy_above_hull_meV_per_atom": 54, "magnetic_order": "none"}, "notes_on_the_results": {"notes": ["By Löwdin's projections, Sb's valence shell holds 1.78 s and 1.48 p electrons, of which the p orbital along the axis of Vzz holds 0.68 electrons, and the two across it 0.40 each on average. These counts move charge from anions to cations, so they compare only between sites with like neighbours, and to about 0.03 electron. In our tests such counts followed large changes of a gradient, but not always those of about 10%. In a few test crystals an s electron was worth about −19 mm/s of shift, and a p electron +1.", "The remaining notes are on the crystal's structure and ground state.", "The crystal's relaxation moved far from the starting structure."]}, "run_times": {"this_property": ["r²SCAN+rVV10 single point with electric field gradients (8 atoms, 320 k-points): 20 s on 4 vCPUs (AMD EPYC).", "r²SCAN+rVV10 single point (8 atoms, 320 k-points): 30 s on 4 vCPUs (AMD EPYC).", "Together these used 3.3 vCPU-minutes."]}}